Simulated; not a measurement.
{"material": "PbSnO₃/La₀.₅Y₀.₅ScO₃ on NdScO₃(001)", "family": "junctions of perovskite oxides", "design": {"substrate": "NdScO3", "face": "001", "first": "PbSnO3", "second": "La0.5Y0.5ScO3"}, "junction": "PbSnO₃/La₀.₅Y₀.₅ScO₃ on NdScO₃(001)", "structure": "perovskite", "substrate": "NdScO₃", "face": "(001)", "method": {"program": "dft", "version": "0.2.0 for most permittivities and relaxations of superlattices", "settings": "PAW at 520 eV. Each layer is relaxed in r²SCAN as a strained bulk crystal. Its band edges are those of a dielectric-dependent hybrid, which is PBE0 with its share of exact exchange set once to the inverse of the layer's electronic permittivity in r²SCAN. r²SCAN adds the shifts from a finer k-mesh and from spin–orbit coupling. The potentials at the atoms of an r²SCAN superlattice line up the two layers, whose middles are held while the interfaces relax, and the barriers are the mean of its two interfaces'."}, "check_against_measurements": {"summary": "The barrier for holes was compared with five measured junctions (Schafranek et al., 2011; Treske et al., 2015; Baniecki et al., 2017; Kim et al., 2019; Hoffmann et al., 2026), which are too few for a verdict. Two of the five are photoemission values that their authors think 0.3 and 0.4 eV too small, and two more junctions were left out since laboratories disagree. Its mean error was 0.58 eV in a value, more than the measured values' mean size of 0.34 eV, and 0.43 eV in a change between two junctions, which beats predicting no change (0.73 eV) only through one of the five. Two barriers calculated as 1.1 eV were measured as 0.16 and 0.30 eV, and one calculated as −0.54 eV as 0.15 eV. HSE06, which hadn't been chosen beforehand, did better on the same five, with 0.37 eV in a value and 0.16 eV in a change. The barrier for electrons did worse than predicting no change, with a mean error of 1.2 eV on six junctions, whose values were derived from valence offsets and gaps, or from tunnelling fits that their authors call underestimates (Kim et al., 2017 and 2019; Cho et al., 2021). Alloys and the gaps are unchecked.", "properties": {"barrier for holes": {"bar": "missed, with too few cases, an error in a change of 0.43 eV, against a bar of 0.35 and 0.73 for predicting no change, and an error in a value of 0.58 eV, against a bar of 0.17", "least_change_taken_as_resolved": "0.75 eV"}}, "failed": {"barrier for electrons": "an error in a change of 0.83 eV, against a bar of 0.13 and 0.27 for predicting no change"}}, "warnings": "An alloy is one small ordered cell, the interfaces are undoped, and the atoms don't vibrate. Whether a layer could be grown, or would relax its strain, separate or take another structure, is untested. Each bulk layer keeps a centre of inversion, so a ferroelectric is calculated unpolarised. The superlattice's free planes can polarise. In five junctions with a titanate, barring their moves in the plane changed the r²SCAN line-up by up to 0.05 eV. Relaxed in the DFT code's r²SCAN, eleven alloys' lattice constants lay from 0.1% below to 0.8% above the interpolated ones, so an alloy's strains can be out by that much. Two B cations in equal amounts are in rock-salt order, whose gap may be far from a random alloy's. The layers share an AO plane at one interface and a BO₂ plane at the other, and the barriers are the mean of the two. Those planes leave no charge even where the cations' valences differ, so any electron gas is left out.", "definitions": "The barrier for electrons is the second layer's conduction edge less the first's, and that for holes is the first's valence edge less the second's. Of the four methods, the last is the result, and the only one that the check against measurements speaks of. The substrate only sets the lattice in the plane. Strain is positive under tension, against a lattice that in an alloy is interpolated linearly between calculated ones.", "barriers_from_the_first_layer_into_the_second_eV": {"r²SCAN": {"electrons": 2.008, "holes": 0.269}, "HSE06": {"electrons": 2.459, "holes": 0.416}, "dielectric-dependent hybrid": {"electrons": 2.575, "holes": 0.621}, "that hybrid with spin–orbit coupling": {"electrons": 2.61, "holes": 0.593}}, "calculated_alignment": "straddling (type I)", "layers": [{"material": "PbSnO₃", "is_an_ordered_model_of_an_alloy": false, "strains_along_the_cell_vectors_in_the_plane_percent": [-1.32, -1.32], "principal_strains_in_the_plane_percent": [-1.32, -1.32], "strain_along_the_growth_percent": 1.44, "mean_bonds_A": {"Sn–O": 2.061}, "mean_B_O_B_angles_degrees": {"in the plane": 158.2, "across the plane": 162.3}, "electronic_permittivity_r2scan": 5.58, "share_of_exact_exchange": 0.179, "orbitals_of_the_edges_r2scan": {"valence": {"O 2p": 0.748, "Pb 6s": 0.24}, "conduction": {"O 2s": 0.127, "O 2p": 0.255, "Sn 5s": 0.565, "Pb 6s": 0.045, "Pb 6p": 0.008}}, "gap_eV": {"r²SCAN": 2.251, "HSE06": 2.937, "dielectric-dependent hybrid": 3.081, "that hybrid with spin–orbit coupling": 3.064}, "structure_before_relaxing_A": {"symbols": ["O", "O", "O", "O", "O", "O", "O", "O", "O", "O", "O", "O", "Sn", "Sn", "Sn", "Sn", "Pb", "Pb", "Pb", "Pb"], "cell": [[5.683, 0.0, 0.0], [0.0, 5.683, 0.0], [0.0, 0.0, 8.209173]], "positions": [[1.278675, 1.562825, -0.205241], [4.120175, 1.278675, 0.205241], [1.562825, 4.404325, -0.205241], [4.404325, 4.120175, 0.205241], [0.284134, 0.0, 2.052293], [2.557366, 2.8415, 2.052293], [1.278675, 1.562825, 4.309827], [4.120175, 1.278675, 3.899346], [1.562825, 4.404325, 4.309827], [4.404325, 4.120175, 3.899346], [-0.284134, 0.0, 6.15688], [3.125634, 2.8415, 6.15688], [0.0, 0.0, 0.0], [2.8415, 2.8415, 0.0], [0.0, 0.0, 4.104587], [2.8415, 2.8415, 4.104587], [2.8415, 0.0, 2.052293], [0.0, 2.8415, 2.052293], [2.8415, 0.0, 6.15688], [0.0, 2.8415, 6.15688]]}, "structure_after_relaxing_A": {"symbols": ["O", "O", "O", "O", "O", "O", "O", "O", "O", "O", "O", "O", "Sn", "Sn", "Sn", "Sn", "Pb", "Pb", "Pb", "Pb"], "cell": [[5.683, 0.0, 0.0], [0.0, 5.683, 0.0], [0.0, 0.0, 8.261364]], "positions": [[1.190998, 1.647123, 8.047101], [4.032498, 1.194377, 0.214262], [1.650502, 4.488623, 8.047101], [4.492002, 4.035877, 0.214262], [0.318459, 0.04026, 2.065341], [2.523041, 2.88176, 2.065341], [1.190998, 1.647123, 4.344944], [4.032498, 1.194377, 3.916419], [1.650502, 4.488623, 4.344944], [4.492002, 4.035877, 3.916419], [5.364541, -0.04026, 6.196023], [3.159959, 2.80124, 6.196023], [-0.0, -0.0, -0.0], [2.8415, 2.8415, -0.0], [-0.0, -0.0, 4.130682], [2.8415, 2.8415, 4.130682], [2.832692, -0.100907, 2.065341], [0.008808, 2.740593, 2.065341], [2.850308, 0.100907, 6.196023], [-0.008808, 2.942407, 6.196023]]}}, {"material": "La₀.₅Y₀.₅ScO₃", "is_an_ordered_model_of_an_alloy": true, "strains_along_the_cell_vectors_in_the_plane_percent": [0.53, 0.53], "principal_strains_in_the_plane_percent": [0.53, 0.53], "strain_along_the_growth_percent": -0.18, "mean_bonds_A": {"Sc–O": 2.109}, "mean_B_O_B_angles_degrees": {"in the plane": 145.2, "across the plane": 141.6}, "electronic_permittivity_r2scan": 4.5, "share_of_exact_exchange": 0.222, "orbitals_of_the_edges_r2scan": {"valence": {"O 2p": 0.982, "La 5d": 0.007}, "conduction": {"O 2p": 0.037, "Sc 3d": 0.688, "La 5d": 0.096, "La 4f": 0.154, "Y 4d": 0.024}}, "gap_eV": {"r²SCAN": 4.529, "HSE06": 5.812, "dielectric-dependent hybrid": 6.278, "that hybrid with spin–orbit coupling": 6.266}, "structure_before_relaxing_A": {"symbols": ["O", "O", "O", "O", "O", "O", "O", "O", "O", "O", "O", "O", "Sc", "Sc", "Sc", "Sc", "La", "Y", "La", "Y"], "cell": [[5.683, 0.0, 0.0], [0.0, 5.683, 0.0], [0.0, 0.0, 7.96965]], "positions": [[1.278675, 1.562825, -0.19923], [4.120175, 1.278675, 0.19923], [1.562825, 4.404325, -0.19923], [4.404325, 4.120175, 0.19923], [0.284166, 0.0, 1.992413], [2.557334, 2.8415, 1.992413], [1.278675, 1.562825, 4.184055], [4.120175, 1.278675, 3.785595], [1.562825, 4.404325, 4.184055], [4.404325, 4.120175, 3.785595], [-0.284166, 0.0, 5.977238], [3.125666, 2.8415, 5.977238], [0.0, 0.0, 0.0], [2.8415, 2.8415, 0.0], [0.0, 0.0, 3.984825], [2.8415, 2.8415, 3.984825], [2.8415, 0.0, 1.992413], [0.0, 2.8415, 1.992413], [2.8415, 0.0, 5.977238], [0.0, 2.8415, 5.977238]]}, "structure_after_relaxing_A": {"symbols": ["O", "O", "O", "O", "O", "O", "O", "O", "O", "O", "O", "O", "Sc", "Sc", "Sc", "Sc", "La", "Y", "La", "Y"], "cell": [[5.683, 0.0, 0.0], [0.0, 5.683, 0.0], [0.0, 0.0, 7.981008]], "positions": [[1.110238, 1.741041, 7.467069], [3.986838, 1.143442, 0.429644], [1.696162, 4.539558, 7.551364], [4.572762, 3.941959, 0.513939], [0.565546, 0.328101, 1.995252], [2.125391, 3.009013, 1.995252], [1.110238, 1.741041, 4.504443], [3.986838, 1.143442, 3.56086], [1.696162, 4.539558, 4.420148], [4.572762, 3.941959, 3.476565], [5.117454, -0.328101, 5.985756], [3.557609, 2.673987, 5.985756], [0.0, -0.0, -0.0], [2.8415, 2.8415, -0.0], [0.0, -0.0, 3.990504], [2.8415, 2.8415, 3.990504], [2.889381, -0.264619, 1.995252], [-0.083424, 2.553078, 1.995252], [2.793619, 0.264619, 5.985756], [0.083424, 3.129922, 5.985756]]}}], "superlattice": {"thicknesses_A": {"La₀.₅Y₀.₅ScO₃": 21.9, "PbSnO₃": 26.8}, "atoms_held": [1, 3, 6, 8, 11, 14, 17, 20, 23, 26, 29, 31, 34, 36, 39, 42, 45, 48, 51, 53, 56, 59, 63, 66, 70, 73, 76, 79, 82, 85, 89, 92, 95, 98, 102, 105, 108, 111, 115, 118], "structure_before_relaxing_A": {"symbols": ["O", "O", "O", "O", "O", "O", "O", "O", "O", "O", "O", "O", "O", "O", "O", "O", "O", "O", "O", "O", "O", "O", "O", "O", "O", "O", "O", "O", "O", "O", "O", "O", "O", "Sc", "Sc", "Sc", "Sc", "Sc", "Sc", "Sc", "Sc", "Sc", "Sc", "Sc", "La", "La", "La", "Y", "Y", "Y", "La", "La", "Y", "Y", "Y", "O", "O", "O", "O", "O", "O", "O", "O", "O", "O", "O", "O", "O", "O", "O", "O", "O", "O", "O", "O", "O", "O", "O", "O", "O", "O", "O", "O", "O", "O", "O", "O", "O", "O", "O", "O", "O", "O", "O", "Sn", "Sn", "Sn", "Sn", "Sn", "Sn", "Sn", "Sn", "Sn", "Sn", "Sn", "Sn", "Sn", "Pb", "Pb", "Pb", "Pb", "Pb", "Pb", "Pb", "Pb", "Pb", "Pb", "Pb", "Pb", "Pb"], "cell": [[5.683, 0.0, 0.0], [0.0, 5.683, 0.0], [0.0, 0.0, 48.797205]], "positions": [[1.110238, 1.741041, 48.283266], [1.110238, 1.741041, 7.467069], [1.110238, 1.741041, 15.448077], [3.986838, 1.143442, 8.410652], [3.986838, 1.143442, 16.39166], [1.696162, 4.539558, 48.367561], [1.696162, 4.539558, 7.551364], [1.696162, 4.539558, 15.532372], [4.572762, 3.941959, 8.494947], [4.572762, 3.941959, 16.475955], [0.565546, 0.328101, 1.995252], [0.565546, 0.328101, 9.97626], [0.565546, 0.328101, 17.957268], [2.125391, 3.009013, 1.995252], [2.125391, 3.009013, 9.97626], [2.125391, 3.009013, 17.957268], [1.110238, 1.741041, 4.504443], [1.110238, 1.741041, 12.485451], [1.110238, 1.741041, 20.466459], [3.986838, 1.143442, 3.56086], [3.986838, 1.143442, 11.541868], [3.986838, 1.143442, 19.522876], [1.696162, 4.539558, 4.420148], [1.696162, 4.539558, 12.401156], [1.696162, 4.539558, 20.382164], [4.572762, 3.941959, 3.476565], [4.572762, 3.941959, 11.457573], [4.572762, 3.941959, 19.438581], [5.117454, 5.354899, 5.985756], [5.117454, 5.354899, 13.966764], [3.557609, 2.673987, 5.985756], [3.557609, 2.673987, 13.966764], [3.557609, 2.673987, 21.947772], [0.0, -0.0, 0.0], [0.0, -0.0, 7.981008], [0.0, -0.0, 15.962016], [2.8415, 2.8415, 7.981008], [2.8415, 2.8415, 15.962016], [0.0, -0.0, 3.990504], [0.0, -0.0, 11.971512], [0.0, -0.0, 19.95252], [2.8415, 2.8415, 3.990504], [2.8415, 2.8415, 11.971512], [2.8415, 2.8415, 19.95252], [2.889381, 5.418381, 1.995252], [2.889381, 5.418381, 9.97626], [2.889381, 5.418381, 17.957268], [5.599576, 2.553078, 1.995252], [5.599576, 2.553078, 9.97626], [5.599576, 2.553078, 17.957268], [2.793619, 0.264619, 5.985756], [2.793619, 0.264619, 13.966764], [0.083424, 3.129922, 5.985756], [0.083424, 3.129922, 13.966764], [0.083424, 3.129922, 21.947772], [1.190998, 1.647123, 23.79885], [1.190998, 1.647123, 32.060214], [1.190998, 1.647123, 40.321578], [4.032498, 1.194377, 24.227375], [4.032498, 1.194377, 32.488739], [4.032498, 1.194377, 40.750103], [4.032498, 1.194377, 0.214262], [1.650502, 4.488623, 23.79885], [1.650502, 4.488623, 32.060214], [1.650502, 4.488623, 40.321578], [4.492002, 4.035877, 24.227375], [4.492002, 4.035877, 32.488739], [4.492002, 4.035877, 40.750103], [4.492002, 4.035877, 0.214262], [0.318459, 0.04026, 26.078454], [0.318459, 0.04026, 34.339818], [0.318459, 0.04026, 42.601182], [2.523041, 2.88176, 26.078454], [2.523041, 2.88176, 34.339818], [2.523041, 2.88176, 42.601182], [1.190998, 1.647123, 28.358057], [1.190998, 1.647123, 36.619421], [1.190998, 1.647123, 44.880785], [4.032498, 1.194377, 27.929532], [4.032498, 1.194377, 36.190896], [4.032498, 1.194377, 44.45226], [1.650502, 4.488623, 28.358057], [1.650502, 4.488623, 36.619421], [1.650502, 4.488623, 44.880785], [4.492002, 4.035877, 27.929532], [4.492002, 4.035877, 36.190896], [4.492002, 4.035877, 44.45226], [5.364541, 5.64274, 21.947772], [5.364541, 5.64274, 30.209136], [5.364541, 5.64274, 38.4705], [5.364541, 5.64274, 46.731864], [3.159959, 2.80124, 30.209136], [3.159959, 2.80124, 38.4705], [3.159959, 2.80124, 46.731864], [-0.0, 0.0, 24.013113], [-0.0, 0.0, 32.274477], [-0.0, 0.0, 40.535841], [2.8415, 2.8415, 24.013113], [2.8415, 2.8415, 32.274477], [2.8415, 2.8415, 40.535841], [2.8415, 2.8415, 0.0], [-0.0, 0.0, 28.143795], [-0.0, 0.0, 36.405159], [-0.0, 0.0, 44.666523], [2.8415, 2.8415, 28.143795], [2.8415, 2.8415, 36.405159], [2.8415, 2.8415, 44.666523], [2.832692, 5.582093, 26.078454], [2.832692, 5.582093, 34.339818], [2.832692, 5.582093, 42.601182], [0.008808, 2.740593, 26.078454], [0.008808, 2.740593, 34.339818], [0.008808, 2.740593, 42.601182], [2.850308, 0.100907, 21.947772], [2.850308, 0.100907, 30.209136], [2.850308, 0.100907, 38.4705], [2.850308, 0.100907, 46.731864], [5.674192, 2.942407, 30.209136], [5.674192, 2.942407, 38.4705], [5.674192, 2.942407, 46.731864]]}, "structure_after_relaxing_A": {"symbols": ["O", "O", "O", "O", "O", "O", "O", "O", "O", "O", "O", "O", "O", "O", "O", "O", "O", "O", "O", "O", "O", "O", "O", "O", "O", "O", "O", "O", "O", "O", "O", "O", "O", "Sc", "Sc", "Sc", "Sc", "Sc", "Sc", "Sc", "Sc", "Sc", "Sc", "Sc", "La", "La", "La", "Y", "Y", "Y", "La", "La", "Y", "Y", "Y", "O", "O", "O", "O", "O", "O", "O", "O", "O", "O", "O", "O", "O", "O", "O", "O", "O", "O", "O", "O", "O", "O", "O", "O", "O", "O", "O", "O", "O", "O", "O", "O", "O", "O", "O", "O", "O", "O", "O", "Sn", "Sn", "Sn", "Sn", "Sn", "Sn", "Sn", "Sn", "Sn", "Sn", "Sn", "Sn", "Sn", "Pb", "Pb", "Pb", "Pb", "Pb", "Pb", "Pb", "Pb", "Pb", "Pb", "Pb", "Pb", "Pb"], "cell": [[5.683, 0.0, 0.0], [0.0, 5.683, 0.0], [0.0, 0.0, 48.797205]], "positions": [[1.104699, 1.777707, 48.599004], [1.110238, 1.741041, 7.467069], [1.110891, 1.735372, 15.437224], [3.986838, 1.143442, 8.410652], [3.962318, 1.125345, 16.376339], [1.771642, 4.610168, 48.593157], [1.696162, 4.539558, 7.551364], [1.688315, 4.536576, 15.538571], [4.572762, 3.941959, 8.494947], [4.561152, 3.945969, 16.529933], [0.508024, 0.286794, 2.007738], [0.565546, 0.328101, 9.97626], [0.557079, 0.340161, 17.968053], [2.173033, 2.985559, 2.01088], [2.125391, 3.009013, 9.97626], [2.128237, 3.007611, 17.970888], [1.115109, 1.744644, 4.490801], [1.110238, 1.741041, 12.485451], [0.994043, 1.838766, 20.398529], [3.986079, 1.142966, 3.584248], [3.986838, 1.143442, 11.541868], [3.999539, 1.20427, 19.474388], [1.714325, 4.550483, 4.402467], [1.696162, 4.539558, 12.401156], [1.637915, 4.522688, 20.332983], [4.585946, 3.93114, 3.476963], [4.572762, 3.941959, 11.457573], [4.548439, 3.972587, 19.560002], [5.118313, 5.347382, 5.988897], [5.117454, 5.354899, 13.966764], [3.562833, 2.676178, 5.991798], [3.557609, 2.673987, 13.966764], [3.475243, 2.827977, 22.016518], [0.02127, -0.028723, -0.030663], [0.0, 0.0, 7.981008], [-0.006526, 0.010055, 15.970459], [2.8415, 2.8415, 7.981008], [2.836095, 2.836424, 15.973123], [-0.008767, -0.01105, 3.996903], [0.0, 0.0, 11.971512], [-0.007475, 0.051793, 19.957119], [2.868615, 2.852592, 4.01152], [2.8415, 2.8415, 11.971512], [2.794246, 2.814177, 19.973251], [2.861156, 5.463767, 2.007094], [2.889381, 5.418381, 9.97626], [2.880687, 5.413473, 17.966637], [5.60802, 2.520929, 1.978664], [5.599576, 2.553078, 9.97626], [5.589038, 2.575168, 18.037518], [2.793487, 0.266783, 5.989534], [2.793619, 0.264619, 13.966764], [0.088245, 3.124674, 5.986283], [0.083424, 3.129922, 13.966764], [0.040895, 3.188896, 21.88908], [1.095768, 1.732952, 23.567996], [1.190998, 1.647123, 32.060214], [1.189805, 1.649216, 40.309549], [4.011577, 1.20733, 24.363305], [4.032498, 1.194377, 32.488739], [4.038589, 1.205179, 40.748356], [4.06235, 1.291428, 0.466508], [1.532863, 4.390997, 23.571345], [1.650502, 4.488623, 32.060214], [1.648384, 4.491999, 40.30542], [4.481129, 4.051426, 24.316336], [4.492002, 4.035877, 32.488739], [4.485315, 4.04449, 40.747272], [4.479329, 4.016026, 0.501848], [0.364609, 0.019802, 26.044522], [0.318459, 0.04026, 34.339818], [0.326995, 0.052744, 42.596883], [2.471193, 2.858657, 26.045825], [2.523041, 2.88176, 34.339818], [2.505525, 2.905215, 42.589514], [1.217448, 1.617902, 28.395679], [1.190998, 1.647123, 36.619421], [1.218885, 1.641683, 44.88232], [4.04501, 1.210666, 27.891062], [4.032498, 1.194377, 36.190896], [4.081278, 1.26503, 44.380898], [1.621101, 4.463974, 28.379812], [1.650502, 4.488623, 36.619421], [1.640009, 4.489813, 44.883275], [4.456602, 4.070958, 27.879375], [4.492002, 4.035877, 36.190896], [4.432021, 4.099457, 44.385783], [5.24892, 5.441323, 22.009923], [5.358098, 5.642844, 30.200062], [5.364541, 5.64274, 38.4705], [5.386711, 5.813241, 46.699096], [3.164841, 2.801414, 30.197583], [3.159959, 2.80124, 38.4705], [3.150667, 2.954586, 46.737812], [-0.031056, 0.043491, 23.997944], [0.0, 0.0, 32.274477], [0.002212, 0.002408, 40.535599], [2.848698, 2.842791, 23.978662], [2.8415, 2.8415, 32.274477], [2.83551, 2.844497, 40.534292], [2.811763, 2.8471, 0.00195], [0.01072, 0.007934, 28.127839], [0.0, 0.0, 36.405159], [-0.01564, -0.003502, 44.658793], [2.825226, 2.843581, 28.123223], [2.8415, 2.8415, 36.405159], [2.848831, 2.842346, 44.650775], [2.887941, 5.603787, 26.11874], [2.832692, 5.582093, 34.339818], [2.843497, 5.575662, 42.591192], [-0.038205, 2.798924, 26.050626], [0.008808, 2.740593, 34.339818], [-0.01309, 2.734201, 42.589891], [2.781363, 0.117008, 21.912765], [2.843936, 0.102701, 30.212541], [2.850308, 0.100907, 38.4705], [2.801801, -0.063398, 46.680147], [5.679971, 2.943013, 30.215231], [5.674192, 2.942407, 38.4705], [5.708237, 2.724881, 46.715046]]}}, "run_times": ["r²SCAN relaxation of a strained layer in the DFT code, 4 runs (20 atoms): 26 to 80 s each on 16 vCPUs (AMD EPYC, Intel Xeon).", "r²SCAN bands and permittivity of a strained layer in the DFT code, 2 runs (20 atoms): 85 to 136 s each on 16 vCPUs (AMD EPYC).", "r²SCAN, HSE06, dielectric-dependent hybrid and spin–orbit levels of a strained layer in the DFT code, 2 runs (20 atoms): 102 to 154 s each on 16 vCPUs (AMD EPYC, Intel Xeon).", "r²SCAN relaxation of the superlattice (120 atoms): 233 s on 16 vCPUs (AMD EPYC)."]}